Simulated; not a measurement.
{"formula": "YAu2GaAl", "space_group": "P4/nmm", "property": "surface energy and work function", "of": {"face": "(1 1 2)", "termination": "AuGa, with Y2Au2Al2 at 0.61 Å beneath it as cut"}, "method": {"name": "r²SCAN on a slab", "program": "dft", "known_error": "In our r²SCAN tests, work functions were 0.2 eV too low on average and up to 0.7 (37 faces of 16 crystals), and five elements' mean surface energies within 21% of measurement; compounds' are untested."}, "notes": ["The surface stress is rough: in our test on one face of a metal, it went from 0.8 to 1.9 N/m with the mesh and the thickness.", "The cut breaks 10.8 Y–Au (3.30 to 3.37 Å), 5.4 Au–Al (2.56 Å), 5.4 Au–Ga (2.59 Å), 5.4 Y–Al (3.47 Å), 5.4 Y–Ga (3.24 Å), 2.7 Al–Al (3.03 Å) and 2.7 Au–Au (3.03 Å) bonds per nm², for the two new faces together.", "The slab is bare and stoichiometric. A learned potential (PET-OMat) chose its cut and starting positions, from which r²SCAN relaxed it. A reconstruction may have been missed, and no other thickness was tried.", "The values leave out spin–orbit coupling."], "values": {"surface_energy_J_per_m2": 1.13, "work_function_eV": 4.17, "tensile_surface_stress_averaged_over_directions_N_per_m": 1.3, "outer_atoms_move_out_from_slab_middle_A": {"Ga": 0.11, "Au": -0.41}}, "structure": {"origin_choice": 2, "cell": {"a": 4.278, "c": 10.66}, "sites": [["Y", "2c", 0.25, 0.25, 0.2442], ["Au", "2a", 0.75, 0.25, 0], ["Au", "2c", 0.25, 0.25, 0.6318], ["Ga", "2c", 0.25, 0.25, 0.8634], ["Al", "2b", 0.75, 0.25, 0.5]], "relaxed_in": "r²SCAN", "starting_structure": "a calculated one from the Open Quantum Materials Database", "slab": {"atoms": 40, "thickness_A": 10.5, "surface_cell": {"a": 6.05, "b": 12.26, "gamma": 90.0}}}, "ground_state": {"method": "r²SCAN", "program": "dft", "energy_above_hull_meV_per_atom": 0, "magnetic_order": "none"}, "run_times": {"this_property": ["The learned potential PET-OMat, first guess at the structure, which DFT may not use (10 atoms): 8 s on 4 vCPUs (Intel Xeon).", "The learned potential PET-OMat, screening and relaxations of candidate slabs, 3 runs (at most 112 atoms): from 34 s (1 face) to 4.2 min (13 faces) on 16 vCPUs (Intel Xeon), summing to 5.8 min.", "r²SCAN relaxation in a fixed cell, 3 runs (cell with vacuum): from 34 s (20 atoms, 36 k-points, 5 steps) to 51 s (30 atoms, 36 k-points, 9 steps) on 16 vCPUs, summing to 2.3 min.", "r²SCAN single point, 6 runs: from 12 s (20 atoms, 567 k-points) to 45 s (40 atoms, 45 k-points, cell with vacuum) on 16 vCPUs (AMD EPYC), summing to 3.0 min.", "Together these used 3.0 vCPU-hours.", "These runs were for 3 cuts of its faces together."]}}